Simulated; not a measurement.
{"formula": "C24H24MnN6O8S2", "space_group": "P-1", "property": "magnetic ground state among collinear orders", "method": {"name": "r²SCAN+rVV10", "program": "dft", "known_error": "On insulators without a U in our tests, it told rightly whether a magnet has a net moment or is an antiferromagnet in 124 of 135, missed measured ordered moments by 0.4 μB on average, and gave an order to 9 of 22 that really have none. Its competing phases and elements may have used any of our builds. Put on one zero, their energies agreed within 0.13 meV per atom in nine of ten, but about one magnetic run in fifty ended in another state."}, "notes": ["The moments are spins alone, and a site's is that within a sphere whose radius is about 0.4 of its atom's shortest bond.", "Without a U, the gap in r²SCAN+rVV10 of a compound with moments on an open d shell can be several times too narrow."], "caution": "Some of these results are doubtful; see the notes after them.", "structure": {"cell": {"a": 5.87, "b": 6.904, "c": 15.277, "alpha": 101.48, "beta": 99.14, "gamma": 96.32}, "sites": [["N", "2i", 0.1743, 0.7611, 0.5299], ["N", "2i", 0.2584, 0.2642, 0.0892], ["N", "2i", 0.3868, 0.7423, 0.5492], ["H", "2i", 0.0554, 0.3675, 0.2326], ["H", "2i", 0.1772, 0.3869, 0.0866], ["H", "2i", 0.1801, 0.8621, 0.694], ["H", "2i", 0.2557, 0.3242, 0.5499], ["H", "2i", 0.2151, 0.6729, 0.9675], ["H", "2i", 0.2173, 0.3561, 0.3918], ["H", "2i", 0.2766, 0.8561, 0.2475], ["H", "2i", 0.3912, 0.2704, 0.0539], ["H", "2i", 0.371, 0.7964, 0.0566], ["H", "2i", 0.411, 0.3481, 0.7141], ["H", "2i", 0.3458, 0.8593, 0.8532], ["H", "2i", 0.4317, 0.8686, 0.4103], ["Mn", "1a", 0, 0, 0], ["C", "2i", 0.0754, 0.2504, 0.7422], ["C", "2i", 0.0985, 0.765, 0.4384], ["C", "2i", 0.1406, 0.2882, 0.5952], ["C", "2i", 0.1619, 0.8134, 0.2918], ["C", "2i", 0.2275, 0.2998, 0.6863], ["C", "2i", 0.2228, 0.3181, 0.2491], ["C", "2i", 0.2486, 0.8202, 0.382], ["C", "2i", 0.3137, 0.3131, 0.3378], ["C", "2i", 0.3481, 0.2599, 0.1803], ["C", "2i", 0.3463, 0.8112, 0.7106], ["C", "2i", 0.4387, 0.8089, 0.7991], ["C", "2i", 0.468, 0.747, 0.6409], ["O", "2i", 0.08, 0.4442, 0.9068], ["O", "2i", 0.089, 0.0882, 0.8815], ["O", "2i", 0.277, 0.8115, 1], ["O", "2i", 0.4337, 0.3137, 0.8736], ["S", "2i", 0.1797, 0.2768, 0.859]], "relaxed_in": "r²SCAN+rVV10", "starting_structure": "a measured one from the Crystallography Open Database"}, "values": {"magnetic_order": "ferromagnetic", "kind_of_order_is_decided_in_this_method": false, "net_moment_μB_per_formula_unit": 5.0, "magnetisation_T": 0.098, "site_moments_μB": {"Mn": 4.2}, "list_of_orders": [{"order": "spins opposed in all of the Mn–Mn pairs at 5.87 Å, all at 6.90 Å and none at 15.28 Å", "energy_meV_per_magnetic_atom": -0.5}, {"order": "spins opposed in all of the Mn–Mn pairs at 5.87 Å, none at 6.90 Å and none at 15.28 Å", "energy_meV_per_magnetic_atom": -0.5}, {"order": "spins opposed in none of the Mn–Mn pairs at 5.87 Å, all at 6.90 Å and all at 15.28 Å", "energy_meV_per_magnetic_atom": -0.4}, {"order": "spins opposed in none of the Mn–Mn pairs at 5.87 Å, none at 6.90 Å and all at 15.28 Å", "energy_meV_per_magnetic_atom": -0.4}, {"order": "parallel spins", "energy_meV_per_magnetic_atom": 0}]}, "ground_state": {"method": "r²SCAN+rVV10", "program": "dft", "energy_above_hull_meV_per_atom": 235}, "notes_on_the_results": {"notes": ["By their coarse meshes of k-points, the list's energies can be several meV off.", "The lowest orders that were compared lie within 1 meV per magnetic atom of each other, so in this method the crystal would order only below about 10 K, if at all, unless other pairs of spins couple more strongly.", "Its volume ends 5% smaller than in the measured structure from which it began. The calculation leaves out thermal and zero-point expansion.", "The magnetic order is undecided, since the lowest states are too close to rank with confidence. One of them has opposed spins and no net moment, and the values are for another.", "No state is clearly lower than this one, of those found from eight collinear starts. The list's distances and energies, per Mn, are from rougher runs with fewer k-points, on the structure relaxed from parallel spins. With the full k-points, and relaxed only where that promised a gain, the best other state lies 0.4 meV per Mn lower. That is so slight that parallel spins are shown by convention. The gap depends on the order: in r²SCAN+rVV10 and on the same k-points, another state, with opposed spins and no net moment, has a gap that is 0.10 eV wider. The list leaves out further states, from −0.1 up.", "Holding a net 1 μB per Mn in place of 5 costs 2.0 eV with no atom moved, so that wasn't relaxed."]}}